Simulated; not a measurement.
{"formula": "MnPt0.75Ir0.25", "space_group": "P4/mmm", "property": "random alloy", "of": {"alloy": "MnPt1-xIrx", "x": 0.25}, "method": {"name": "r²SCAN on a special quasirandom cell of 64 atoms, at 0 K and without the entropy of mixing", "program": "The DFT code, and icet 4.0 for the arrangement", "known_error": "We have no test on such alloys, and in our tests on eight alloys of two metals, the mixing energy missed the measured or fitted one by 17 meV per atom on average, and by 48 in Cu–Au."}, "notes": ["The cell's spins were started in the antiferromagnetic order that was found for MnPt. No other start was tried, so a lower state may exist, and a real alloy's spins may be disordered. The mixing energy is taken from each end member's own lowest state, which for MnIr is antiferromagnetic.", "In our tests on metals, r²SCAN made strong magnets' moments 14% too large on average, and gave moments to many that have no magnetic order, which can also shift a mixing energy.", "The distances are means over each shared site's 12 nearest atoms.", "The formation energy is relative to antiferromagnetic δ-Mn (lower in r²SCAN than its usual form), fcc Ir and fcc Pt.", "Our list of phases has no other structure of this formula, so none was compared."], "structure": {"cell": {"a": 2.804, "c": 3.675}, "sites": [["Mn", "1a", 0, 0, 0], [{"Pt": 0.75, "Ir": 0.25}, "1d", 0.5, 0.5, 0.5]], "relaxed_in": "r²SCAN", "starting_structure": "one between the relaxed MnPt and MnIr, both begun in the structure of MnPt, which is a measured one from the Crystallography Open Database"}, "values": {"mixing_energy_meV_per_atom": 17.4, "interaction_parameter_eV_per_shared_site": 0.185, "formation_energy_eV_per_atom": -0.67, "net_spin_moment_μB_per_atom": 0.0, "mean_sizes_of_spin_moments_in_atomic_spheres_μB": {"Mn": 3.93}, "density_g_per_cm3": 14.33, "volume_Å3_per_atom": 14.45, "volume_above_vegards_law_percent": 0.3, "mean_nearest_neighbour_distances_Å": {"Mn–Pt": 2.71, "Mn–Ir": 2.69, "Pt–Pt": 2.81, "Pt–Ir": 2.8, "Ir–Ir": 2.77}}, "ground_state": {"method": "r²SCAN", "program": "dft", "energy_above_hull_meV_per_atom": 17}, "notes_on_the_results": {"notes": ["The mixing energy takes the end members on the cell's own k-points, and would be 17.3 meV per atom with them on their usual meshes. In our tests on small cells of metals, the k-points left errors of up to 4 meV per atom in the mixing energy.", "The structure is the supercell's average, in MnPt's symmetry, and the atoms lie up to 0.05 Å from its sites. A learned potential took the relaxation's first steps, and DFT finished it."]}, "run_times": {"this_property": ["r²SCAN single point, 48 runs (spin-polarised): from 4 s (2 atoms, 360 k-points) to 48 s (4 atoms, 1,920 k-points) on 4 vCPUs, summing to 9.2 min.", "r²SCAN single point, 2 runs (8 atoms, spin-polarised, light settings): 15 s (648 k-points) and 44 s (800 k-points) on 16 vCPUs (AMD EPYC).", "r²SCAN single point (64 atoms, 120 k-points, spin-polarised): 97 min on 32 vCPUs (AMD EPYC).", "r²SCAN relaxation, 13 runs (spin-polarised): from 8 s (2 atoms, 1,152 k-points, 3 steps) to 2.0 min (4 atoms, 686 k-points, 12 steps) on 4 vCPUs, summing to 9.2 min.", "r²SCAN relaxation, 11 runs (spin-polarised): from 18 s (2 atoms, 6,656 k-points, 4 steps) to 4.7 h (64 atoms, 48 k-points, 6 steps) on 16 vCPUs, summing to 4.8 h.", "r²SCAN single point with band energies, 2 runs (4 atoms, spin-polarised): 9 s (3,528 k-points, bands at 328 k-points) and 13 s (3,744 k-points, bands at 354 k-points) on 16 vCPUs (AMD EPYC).", "r²SCAN single point with density of states (4 atoms, 2,304 k-points, spin-polarised): 19 s on 4 vCPUs (AMD EPYC).", "r²SCAN+SOC single point with density of states (4 atoms, 2,304 k-points): 57 s on 16 vCPUs (AMD EPYC).", "The learned potential PET-OMat, first guess at the structure, which DFT may not use (2 atoms): 11 s on 4 vCPUs (Intel Xeon).", "The learned potential PET-OMat, relaxations of the shaken end members, with the choice of their supercell (64 atoms): 17 s on 4 vCPUs (AMD EPYC).", "icet and the learned potential PET-OMat, search for a special quasirandom structure, and its relaxation to start DFT from (64 atoms): 30 s on 4 vCPUs (AMD EPYC).", "Together these used 131 vCPU-hours.", "Of these, the runs added for a random alloy's supercell (methods run: r²SCAN, a learned potential) used 131 vCPU-hours.", "A calculation may also rest on runs that weren't added for it.", "Its runs, timed or not, include those on its pure end members."]}}